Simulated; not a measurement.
{"property": "capture of carriers at a defect's level", "host": "wurtzite AlN", "formula": "AlN", "space_group": "P6_3mc", "defect": "Hf on a site of Al next to Mg on a site of Al", "symbol": "Hf_Al–Mg_Al", "level": "(+1/0)", "series": ["Capture at the levels of Hf_Al–Mg_Al in wurtzite AlN", "Capture at the (+1/0) level of Hf_Al in wurtzite AlN, alone and with a neighbouring defect", "Capture at the (+1/0) level of Mg_Al in wurtzite AlN, alone and with a neighbouring defect"], "method": "Every value is calculated by DFT, and not measured, in our plane-wave PAW DFT code. Each is under its method's name: the screened hybrid HSE06; DD-r²SCAN, which is r²SCAN with a share of 1/ε∞ = 0.236 of unscreened exact exchange; the middle-range hybrid HISS; or plain r²SCAN, whose gap is too narrow. The cell has 160 sites, on r²SCAN's lattice, with one mean-value k-point and smooth cutoffs centred on 480 eV (HSE06 and HISS) and 510 eV (DD-r²SCAN and r²SCAN). Each charge's start came from a search of many sites, shapes and spins in r²SCAN and HSE06, on an earlier build. HSE06 relaxed those starts. To find two states that a downhill path joins, one charge's structure is then given the other charge and relaxed. Each method relaxed both states at those spins, and followed each along the line through the minima, with closed shells kept unpolarised. Lower electronic states were searched for at both minima's structures, and not at the other points. The points take a looser SCF tolerance than the default, which moved a test's energy by under 0.2 meV. Where the carrier leaves its orbital on the defect, the difference of the two curves is extended as a straight line. Levels have Kumagai and Oba's correction (Phys. Rev. B 89, 195205), and count from that method's own band edges. The ions beyond the cell are added, as a second vibration that a point charge displaces, to the relaxation energies, Huang–Rhys factors, light, barriers and cross-sections. Cross-sections follow Alkauskas, Yan and Van de Walle (Phys. Rev. B 90, 075202), on each method's anharmonic curves. All take HSE06's electron–phonon coupling with the bands within 26 meV of the edge, uncorrected for the cell's charge, and a point charge's Sommerfeld factor at HSE06's harmonic mean mass. That analysis is by our own code. There is no spin–orbit coupling, dispersion term, vibrational entropy or narrowing of the gap by vibrations.", "lab_check": {"result": "This kind missed most of the marks that were set before it was compared with measurements. Only its levels passed. The figures are HSE06's, mostly for Si, Ge and GaN, and no gate oxide or silicon nitride was checked.", "levels": "Passed in HSE06 and DD-r²SCAN, and missed in the other two. 55 of 57 were found, and missed by 0.13 eV on average (10% of the gap), and by up to 0.67. DD-r²SCAN's missed by 0.13, HISS's by 0.18 and r²SCAN's by 0.28. Differences within a host missed by 0.14 eV, which is 90% of their mean size, though those over 0.2 eV had the right sign in 93% of pairs. The only three in oxides (Ga₂O₃ and ZnO) were all about 0.4 eV too shallow (34 to 71% of their depth). HSE06's gaps of GaN and AlN are 8% too narrow, and the other hybrids' 5 to 16% too wide. Oxides' gaps may be further off.", "relaxation_energies": "Missed. 20 were too large by 0.17 eV on average (53% of the measured mean), as an offset and not a factor, and the other hybrids' were larger still. In GaN about 0.07 eV of that comes from how the measured ones are defined. Changes within a host were good to 28%, and those over 0.1 eV had the right sign in 96% of pairs. Ten phonon energies were 37% too low, largely as they leave out the ions beyond the cell.", "light": "Missed. All 16 energies were too low, by 0.45 eV on average (17%; DD-r²SCAN's missed by 12% and HISS's by 11%) and by up to 1.3 in ZnO, though changes over 0.2 eV within a host all had the right sign. Ten widths in GaN were within 11% on average, but their order was unreliable.", "cross_sections": "Missed badly. 30 of 44 got a value. The 16 that release under three times their relaxation energy were off by a median factor of 10, and by up to 10⁵. The other 14 were off by a median factor of about 6,000, and by up to 10¹⁰ or more, nearly all too low, as were all 7 at attractive centres.", "barriers": "Missed. The cross-sections' own had a value for only 11, which missed by 0.02 eV on average, or as much as their size. Of the 16 classical barriers on the curves, 8 were under 0.1 eV, and the rest were 0.12 to 2.3 eV. So a high barrier or a small cross-section here doesn't show that the real capture is slow."}, "known_error": "A random sample, of 69 levels of 25 defects, was repeated in HSE06 in a cell about twice as large, at one k-point. In gaps over 2 eV the levels moved by 0.3% of the gap on average, the relaxation energies by 1.5% of their mean and the barriers by 5% of theirs. In narrower gaps those were 1.3%, 7% and 27%, the last mostly in a few cases. Cross-sections typically moved under twofold, but at worst by over 10⁵ (in Ge). By the later, fuller set of those repeats, about one in nine distances between the minima, and one in seven Huang–Rhys factors, moved by 10% or more. Searching 26 crossings in all coordinates changed their barriers by about 20% of their mean, and lowered 5 by over 0.1 eV. In a small cell, VASP's HSE06 repeated 172 sums of the two relaxation energies to 0.3% of their mean in the wider gaps, and to 0.5% in the narrower. In one more it ended in another electronic state, and was 55% higher. A barrier that rests on an extended curve is rough. Searching 61 defects again, with three times the random moves, found a lower state at 7 of their 183 stable charges (4%).", "definitions": "Q is the mass-weighted distance along the straight line from the higher charge's minimum (x = 0) to the lower's (x = 1). A charge's relaxation energy is its energy at the other's structure above its own minimum. Its phonon energy is from the cell's curvature along Q about that minimum, and its Huang–Rhys factor counts the phonons in its relaxation. A barrier on the curves is the least classical energy at which the two states meet, with the carrier at its band's edge. Tunnelling or a crossing off the line can make a real activation energy far lower, and a repulsive centre's field adds to it. Marcus's is (released − λ)²/4λ, for the mean relaxation energy λ, where the two are within twofold. A capture is inverted if it releases more than the final charge's relaxation energy. Light's energies are vertical ones, between the level and that band's edge. They're given where they lie in the gap and both charges keep the carrier on the defect, and don't show that it glows. A width is at half height, for a Gaussian. It takes one vibration along the line for all those in the cell, and so is narrower than they would give wherever soft and stiff ones both take part. A cross-section is for direct capture by many phonons alone, into one final structure, and is the coefficient over √(3kT/m), with the density-of-states mass. It leaves out capture through excited or hydrogen-like states, other vibrations, Auger capture and light, so a real one can be far larger. The carrier is taken to be in its band, though many oxides trap holes by themselves. A host's atom between the sites, with an empty site beside it, has sometimes just swung aside by about 1 Å, with its bonds whole. A small v is a vacancy.", "notes_with_values_in_HSE06_unless_they_name_another_method": ["Some of these results are doubtful; see the notes after them."], "band_gap_eV": {"HSE06": 5.59, "DD-r²SCAN": 6.65, "HISS": 6.62, "r²SCAN": 4.91}, "level_above_valence_band_eV": {"HSE06": 0.23, "DD-r²SCAN": 0.72, "HISS": 0.62, "r²SCAN": -0.13}, "distance_between_the_minima_u½Å": {"HSE06": 1.06, "DD-r²SCAN": 1.15, "HISS": 1.21, "r²SCAN": 0.75}, "longest_move_of_an_atom_Å": {"HSE06": 0.09, "DD-r²SCAN": 0.1, "HISS": 0.12, "r²SCAN": 0.06}, "part_of_each_relaxation_energy_from_ions_beyond_the_cell_eV": 0.2, "states": [{"charge": 1, "net_spin_μB": 1, "structure_in_HSE06": "One Hf lies on a 4-fold site of Al, with 5 N at 2.02 to 2.92 Å. One Mg lies on a 4-fold site of Al, with 4 N at 1.99 to 2.18 Å. Those two atoms are 3.12 Å apart.", "relaxation_is_a_rough_one_from_an_extended_curve_in": "HSE06 and r²SCAN", "relaxation_energy_eV": {"HSE06": 0.59, "DD-r²SCAN": 0.71, "HISS": 0.83, "r²SCAN": 0.36}, "phonon_energy_meV": {"HSE06": 56, "DD-r²SCAN": 59, "HISS": 60, "r²SCAN": 45}, "Huang_Rhys_factor": {"HSE06": 8.7, "DD-r²SCAN": 10.0, "HISS": 12.0, "r²SCAN": 5.2}}, {"charge": 0, "net_spin_μB": 0, "structure_in_HSE06": "One Hf lies on a 4-fold site of Al, with 5 N at 2.00 to 2.93 Å. One Mg lies on a 4-fold site of Al, with 4 N at 2.02 to 2.06 Å. Those two atoms are 3.18 Å apart.", "relaxation_energy_eV": {"HSE06": 0.77, "DD-r²SCAN": 0.89, "HISS": 0.97, "r²SCAN": 0.48}, "phonon_energy_meV": {"HSE06": 67, "DD-r²SCAN": 69, "HISS": 69, "r²SCAN": 66}, "Huang_Rhys_factor": {"HSE06": 10.0, "DD-r²SCAN": 12.0, "HISS": 13.0, "r²SCAN": 6.0}}], "electron_capture": {"reaction": "Hf_Al–Mg_Al(+1) + e⁻ → Hf_Al–Mg_Al(0)", "centre": "attractive", "energy_released_eV": {"HSE06": 5.36, "DD-r²SCAN": 5.93, "HISS": 6.0, "r²SCAN": 5.04}, "barrier_rests_on_an_extended_curve_in": "r²SCAN", "barrier_on_the_curves_eV": {"HSE06": "over 2.5", "DD-r²SCAN": "over 2.5", "HISS": "over 2.5", "r²SCAN": "over 2.5"}, "Marcus's_barrier_eV": {"HSE06": "over 2.5", "DD-r²SCAN": "over 2.5", "HISS": "over 2.5", "r²SCAN": "over 2.5"}, "emitted_light_eV": {"HSE06": 4.59, "DD-r²SCAN": 5.04, "HISS": 5.03, "r²SCAN": 4.56}, "its_width_at_0_K_eV": {"HSE06": 0.59, "DD-r²SCAN": 0.62, "HISS": 0.64, "r²SCAN": 0.52}, "absorbed_light_that_frees_the_carrier_eV": {"DD-r²SCAN": 6.64}, "doubts_on_the_cross_section": "In HSE06 the capture releases over three times its relaxation energy, where one vibration gives far too little, and other routes usually take over. An attractive centre often captures much faster through its hydrogen-like states.", "direct_multiphonon_cross_section_at_300_K_cm²": {"HSE06": "under 1e-24", "DD-r²SCAN": "under 1e-24", "HISS": "under 1e-24", "r²SCAN": "under 1e-24"}, "in_HSE06": {"coupling_eV_per_u½Å": 0.021, "coupling_taken_at": "Hf_Al–Mg_Al(+1)", "Sommerfeld_factor_at_300_K": 11.0}}, "hole_capture": {"reaction": "Hf_Al–Mg_Al(0) + h⁺ → Hf_Al–Mg_Al(+1)", "centre": "neutral", "energy_released_eV": {"HSE06": 0.23, "DD-r²SCAN": 0.72, "HISS": 0.62, "r²SCAN": -0.13}, "barrier_on_the_curves_eV": {"HSE06": 0.07, "DD-r²SCAN": 0.0, "HISS": 0.02}, "Marcus's_barrier_eV": {"HSE06": 0.07, "DD-r²SCAN": 0.0, "HISS": 0.02, "r²SCAN": 0.18}, "absorbed_light_that_frees_the_carrier_eV": {"HSE06": 1.0, "DD-r²SCAN": 1.61, "HISS": 1.59, "r²SCAN": 0.35}, "doubts_on_the_cross_section": "A value over 2.7e-14 cm² passes what s-wave scattering allows at 300 K, so it only shows that the capture is very fast.", "direct_multiphonon_cross_section_at_300_K_cm²": {"HSE06": 1.1e-14, "DD-r²SCAN": 8.9e-14, "HISS": 5.5e-14, "r²SCAN": 2.6e-17}, "its_range_among_the_hybrids_in_decades": 0.9, "in_HSE06": {"coupling_eV_per_u½Å": 0.15, "coupling_taken_at": "Hf_Al–Mg_Al(+1)", "Sommerfeld_factor_at_300_K": 1.0, "coefficient_at_300_K_cm³_per_s": 1e-07, "cross_section_cm²": {"150 K": 1.4e-14, "450 K": 1e-14}, "its_activation_energy_near_300_K_eV": -0.01}}, "agreement_between_methods": {"the_level_lies": {"in the gap's lower half": "HSE06, DD-r²SCAN and HISS", "outside the gap": "r²SCAN"}, "the_lower_barrier_on_the_curves_is": {"the hole's": "HSE06, DD-r²SCAN, HISS and r²SCAN"}, "the_electron's_capture_is": {"inverted": "HSE06, DD-r²SCAN, HISS and r²SCAN"}, "the_hole's_capture_is": {"not inverted": "HSE06, HISS and r²SCAN", "inverted": "DD-r²SCAN"}, "range_of_λ_among_the_hybrids_as_percent_of_its_mean": 27}, "atoms_in_HSE06": {"orbital_that_takes_the_carrier": "By Löwdin's projections at x = 0.5 and one k-point, which can make like atoms differ, it has 52% on N7 (mostly p), 6% on N8 (mostly p), 6% on N10 (mostly p), 6% on N9 (mostly p) and 5% on N1 (mostly p), and 6% on the half of the atoms that is furthest from the defect.", "bonds_and_near_distances_that_change_most_Å_from_+1_to_0": ["N7–Mg1 2.185 → 2.023", "Al1–N7 1.914 → 1.847", "Al3–N7 1.912 → 1.846", "Al2–N7 1.912 → 1.848", "N3–Mg1 2.020 → 2.057", "N2–Mg1 1.987 → 2.019"], "columns": "atom | place at x = 0, in Å from the defect's middle | move to x = 1, in Å | moments at x = 0 and 1, in μB | Bader charges likewise", "nearest_atoms": ["Hf1 | 0.80 0.47 -1.25 | -0.01 -0.01 0.00 | 0.00 0.00 | 2.38 2.37", "Mg1 | -0.80 -0.47 1.25 | 0.00 0.00 0.09 | 0.04 0.00 | 1.68 1.68", "N1 | -2.43 0.52 0.70 | 0.00 0.00 -0.02 | 0.03 0.00 | -2.44 -2.46", "N2 | -0.77 -2.37 0.70 | 0.00 0.00 -0.02 | 0.03 0.00 | -2.44 -2.46", "N3 | 0.89 0.52 0.76 | 0.01 0.01 -0.03 | 0.02 0.00 | -2.22 -2.22", "N4 | 2.48 -0.52 -1.82 | 0.00 0.00 0.00 | 0.00 0.00 | -2.28 -2.28", "N5 | 0.79 2.41 -1.82 | 0.00 0.00 0.00 | 0.00 0.00 | -2.28 -2.28", "N6 | -0.90 -0.52 -1.78 | -0.01 0.00 -0.02 | 0.00 0.00 | -2.28 -2.29", "N7 | -0.77 -0.44 3.44 | 0.00 0.00 -0.08 | 0.58 0.00 | -1.92 -2.46", "Al1 | -0.76 -2.32 3.82 | 0.00 0.09 0.00 | 0.02 0.00 | 2.48 2.48", "Al2 | -2.39 0.50 3.81 | 0.07 -0.04 0.00 | 0.02 0.00 | 2.48 2.48", "Al3 | 0.86 0.50 3.82 | -0.07 -0.04 0.00 | 0.02 0.00 | 2.48 2.48", "N8 | -2.31 0.46 5.70 | -0.01 0.01 0.02 | 0.05 0.00 | -2.44 -2.48", "N9 | -0.76 -2.24 5.71 | 0.00 -0.01 0.02 | 0.05 0.00 | -2.44 -2.48", "N10 | 0.79 0.46 5.71 | 0.01 0.01 0.02 | 0.05 0.00 | -2.44 -2.48"]}, "curves_in_HSE06": {"columns": "x | Q in u½Å | the cell's energy in eV above its own minimum, of Hf_Al–Mg_Al(+1) | of Hf_Al–Mg_Al(0). Brackets mark a point that the curve leaves out, as one charge's electrons are changing their state there or before it, and a dash one that wasn't obtained.", "points": ["-2.45 | -2.60 | 2.590 | 5.930", "-1.78 | -1.90 | 1.394 | 4.020", "-1.17 | -1.24 | 0.600 | 2.523", "-0.58 | -0.62 | 0.147 | 1.387", "0.00 | 0.00 | 0.000 | 0.575", "0.25 | 0.27 | 0.026 | 0.328", "0.50 | 0.53 | 0.102 | 0.148", "0.75 | 0.80 | 0.219 | 0.038", "1.00 | 1.06 | (0.358) | 0.000", "1.48 | 1.58 | (0.633) | 0.148", "1.97 | 2.09 | – | 0.613", "2.45 | 2.60 | – | 1.416", "2.93 | 3.11 | – | 2.620"]}, "host_crystal": {"primitive_cell_Å": ["3.1071 0.0000 0.0000", "-1.5536 2.6908 0.0000", "0.0000 0.0000 4.9789"], "supercell_matrix": [[-4, 0, 0], [1, -2, 2], [2, 5, 0]], "nearest_image_Å": 12.4, "means_over_directions_in_r²SCAN": {"optical_permittivity": 4.24, "static_permittivity": 8.23, "mean_longitudinal_optical_phonon_meV": 113}, "masses_of_one_band_and_valley_in_HSE06": {"electron": {"density_of_states": 0.3, "harmonic_mean": 0.3}, "hole": {"density_of_states": 1.6, "harmonic_mean": 0.64}}}, "notes_on_the_results": {"notes_with_values_in_HSE06_unless_they_name_another_method": ["In r²SCAN the level lies outside the gap, so one of the two charges would give up its carrier to a band."]}, "run_times": ["HSE06 relaxation and search for lower electronic states in our DFT code, 3 runs (160 atoms): 17 to 20 s each on one H100.", "HSE06 in our DFT code: both charges' relaxations, the points of both curves, and the searches for lower electronic states (160 atoms): 147 s on one H100.", "HSE06 relaxation of the perfect supercell, and band edges in the primitive cell, in our DFT code (160 atoms): 16 s on one H200.", "HSE06 electron–phonon couplings with the band edges in our DFT code (160 atoms): 82 s on one H100.", "DD-r²SCAN in our DFT code: both charges' relaxations, the points of both curves, and the searches for lower electronic states (160 atoms): 150 s on one H100.", "DD-r²SCAN relaxation of the perfect supercell, and band edges in the primitive cell, in our DFT code (160 atoms): 17 s on one H200.", "HISS in our DFT code: both charges' relaxations, the points of both curves, and the searches for lower electronic states (160 atoms): 161 s on one H100.", "HISS relaxation of the perfect supercell, and band edges in the primitive cell, in our DFT code (160 atoms): 34 s on one H200.", "r²SCAN in our DFT code: both charges' relaxations, the points of both curves, and the searches for lower electronic states (160 atoms): 451 s on 32 vCPUs (Intel Xeon 6975P-C).", "r²SCAN relaxation of the perfect supercell, and band edges in the primitive cell, in our DFT code (160 atoms): 12 s on one H200."]}